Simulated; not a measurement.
{"formula": "YFe2", "space_group": "Fd-3m", "property": "relaxed structure and ground state", "method": {"name": "PBE+D3", "program": "dft", "in_general": "The crystal is relaxed with density functional theory in a plane-wave PAW code, using PBE+D3, with spin. That is PBE, a GGA functional, with the D3(BJ) correction for dispersion forces. DFT starts from a learned potential's guess (PET-MAD or PET-OMat) where that lies near the starting structure, and from the starting structure too where the guess goes far. A few collinear magnetic orders are tried wherever a moment survives, and the relaxation keeps the starting symmetry unless such an order lowers it. All this is at 0 K, for perfectly ordered crystals, without zero-point energy, spin–orbit coupling or a Hubbard U."}, "structure": {"origin_choice": 2, "cell": {"a": 7.168}, "sites": [["Y", "8a", 0.125, 0.125, 0.125], ["Fe", "16d", 0.5, 0.5, 0.5]], "relaxed_in": "PBE+D3", "starting_structure": "a calculated one from the Materials Project", "before_relaxation": {"space_group": "Fd-3m", "origin_choice": 2, "cell": {"a": 7.349}, "sites": [["Y", "8a", 0.125, 0.125, 0.125], ["Fe", "16d", 0.5, 0.5, 0.5]]}}, "values": {"volume_Å3_per_atom": 15.35, "density_g_per_cm3": 7.23, "formation_energy_eV_per_atom": -0.098, "band_gap_eV": 0.0, "magnetic_order": "ferromagnetic", "net_spin_moment_μB_per_formula_unit": 2.93, "largest_atomic_spin_moment_μB": 1.8}, "notes_on_the_results": {"notes": ["Relaxed YFe₂: space group Fd-3m, 6 atoms in the primitive cell, 15.35 Å³ per atom, 7.23 g/cm³", "Neighbours: Y has 12 Fe at 2.97 Å and 4 Y at 3.10 Å. Fe has 6 Fe at 2.53 Å and 6 Y at 2.97 Å [icosahedron].", "Formation energy: −0.098 eV per atom, from hcp Y (space group P6_3/mmc) and ferromagnetic bcc Fe (space group Im-3m).", "Magnetism: ferromagnetic, with a net moment of 2.93 μB per formula unit (μ₀M = 0.742 T). The moments within atomic spheres, whose radii are about 0.4 of each atom's shortest bond and so grow with it, are Y −0.29, Fe 1.80 μB. The opposed moments on Y are too small to count in the order's name, and over 0.5 μB they would make it ferrimagnetic.", "This is the lowest state found from 11 collinear starts. On the structure relaxed from parallel spins, rougher runs with fewer k-points give the states these energies in meV per Fe, by the share of Fe–Fe pairs that are opposed: parallel, 0; 1/4 at 2.53 Å and half at 4.39 Å, +87; 1/3 at 2.53 Å and 2/3 at 4.39 Å, +108; 2/3 at 2.53 Å and 2/3 at 4.39 Å (1.3 μB on Fe), +166. With each relaxed and with the full k-points, the best other state lies 81 meV per Fe higher. The list leaves out further states, from +191 up.", "Band gap (PBE+D3): none, so it is a metal. The density of states at the Fermi level, averaged over about 0.1 eV, is 0.99 per eV per atom. Its spin polarisation is 15%, in favour of the majority spin."]}, "run_times": {"this_calculation": ["PBE+D3 single point, 6 runs (spin-polarised): from 2 s (6 atoms, 5×5×5 k-mesh) to 16 s (12 atoms, 216 k-points, light settings) on 4 vCPUs (AMD EPYC), summing to 42 s.", "PBE+D3 relaxation (6 atoms, 432 k-points, spin-polarised, 5 steps): 6 s on 4 vCPUs (AMD EPYC).", "PBE+D3 relaxation (12 atoms, 242 k-points, spin-polarised, 7 steps): 18 s on 16 vCPUs (Intel Xeon).", "PBE+D3 single point, 12 runs: from 4 s (6 atoms, 7×7×7 k-mesh, light settings) to 33 s (12 atoms, 500 k-points, spin-polarised) on 4 vCPUs (AMD EPYC), summing to 2.8 min.", "PBE+D3 single point with band energies (6 atoms, 1,024 k-points, bands at 96 k-points, spin-polarised): 11 s on 4 vCPUs (AMD EPYC).", "s-dftd3, D3 dispersion energies at several volumes (6 atoms): 1 s on 4 vCPUs (AMD EPYC).", "Together these used 20 vCPU-minutes."]}}